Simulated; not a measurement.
{"formula": "KHgRhF6", "space_group": "Imma", "property": "Bader charges", "method": {"name": "r²SCAN, with Bader's analysis of the density", "program": "our DFT code", "known_error": "In our tests on over 100 crystals, our DFT code's and VASP's mean charges of an element differed by 0.01 e in the median, and by about 0.3 e at most, in perchlorates, where our DFT code's match a calculation with all the electrons."}, "notes": ["Sites are numbered by element in the order of the structure's list, and are given only where an element's atoms differ by 0.05 e or more.", "A Bader charge is not an oxidation state: in a salt it's usually smaller, and in an alloy it also counts how the atoms share the space.", "Our own script averages the atoms' charges, and gives any maximum of the density on a bond between two like atoms of a non-metal or metalloid to those atoms.", "The values leave out spin–orbit coupling.", "The remaining notes are on the crystal's structure and ground state.", "In our tests on compounds of Rh, Ir, Pd, Pt or Au with oxygen or a halogen, the gap in r²SCAN was typically 30 to 50% narrower than HSE06's, which may itself be too wide."], "values": {"mean_charges_e": {"K": 0.94, "Hg": 1.33, "Rh": 1.68, "F": -0.66}, "charges_of_unlike_sites_e": {"F1": -0.68, "F2": -0.63, "F3": -0.66}, "mean_basin_volumes_Å3": {"K": 24.1, "Hg": 18.6, "Rh": 12.1, "F": 15.4}}, "structure": {"cell": {"a": 7.23, "b": 7.751, "c": 10.702}, "sites": [["K", "4e", 0, 0.25, 0.6295], ["Hg", "4c", 0.25, 0.25, 0.25], ["Rh", "4a", 0, 0, 0], ["F", "4e", 0, 0.25, 0.3706], ["F", "4e", 0, 0.25, 0.9634], ["F", "16j", 0.1949, 0.0034, 0.1289]], "relaxed_in": "r²SCAN", "starting_structure": "a calculated one from the Alexandria database"}, "ground_state": {"method": "r²SCAN", "program": "our DFT code", "energy_above_hull_meV_per_atom": 58, "magnetic_order": "none"}, "run_times": {"this_property": ["Our DFT code, r²SCAN single point with Bader charges (18 atoms, 5×5×5 k-mesh): 23 s on 4 vCPUs (Intel Xeon)."]}}